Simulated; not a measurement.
{"formula": "Li2FeIn(P2O7)2", "space_group": "P1", "property": "orbital make-up of the electronic states", "method": {"name": "r²SCAN+U (U = 2.5 eV on Fe), with Löwdin's projections of the states", "program": "our DFT code", "known_error": "In our tests on eleven compounds of Cr to Ni, VASP's U, which acts on other orbitals than our DFT code's, gave the d states 1 to 9 points more of the valence edge, in one made the lowest empty state another band's, and moved the d states' centre up by up to 0.4 eV and the anion's p down by up to 0.6 in the five where those were compared, while another choice of orbitals often changes a share by 10 to 60% of itself."}, "notes": ["Our DFT code projects the states on free atoms' orbitals, made orthogonal by Löwdin's method, and our own script averages over energy, so counts and shares are approximate.", "A shell's centre is the mean energy of the middle 80% of its filled states, over all its element's atoms, and its marks are the means around their 10% and 90% points. Its count includes its share of the bonds, so a formally empty shell has one too.", "What a shell has below the lowest energy that is counted, as in the 2s bands of N, O and F, is left out, so its count can be short.", "Energies are from the valence-band top, and states are counted down to −12 eV, or −17 for In 5s. A shell may have gaps between its marks, so its centre is a mean and needn't be a level. Weight in a distant band can pull a mark far out, and the centre too.", "The U lowers the filled states of the shell that it acts on and raises the empty ones, so these figures depend on its size.", "The shares of the highest filled and the lowest empty state are means over any states that are degenerate with them. Those within 0.3 eV can differ, since a flatter band nearby can outweigh that state.", "The rest of the states lies in shells that aren't named, such as most elements' outer s, or in no orbital, as between the atoms. Most metals' empty p shells aren't projected on, so their neighbours' counts and shares take in part of that weight.", "These states are calculated without spin–orbit coupling, which would split In 5p.", "The remaining notes are on the crystal's structure and ground state.", "In our tests on oxides, the gap in r²SCAN with a U missed measured ones by 0.5 eV on average, and was about as often too wide as too narrow.", "r²SCAN+U can choose the wrong magnetic order, or give one to a crystal that really has none."], "structure": {"cell": {"a": 4.874, "b": 7.03, "c": 8.287, "alpha": 90.28, "beta": 90.19, "gamma": 109.5}, "sites": [["Li", "1a", 0, 0, 0], ["Li", "1a", 0.3671, 0.336, 0.5079], ["Fe", "1a", 0.9698, 0.9428, 0.6437], ["In", "1a", 0.4057, 0.4104, 0.1442], ["P", "1a", 0.3891, 0.7561, 0.4381], ["P", "1a", 0.5877, 0.1963, 0.8224], ["P", "1a", 0.7828, 0.1421, 0.3272], ["P", "1a", 0.9809, 0.5967, 0.9214], ["O", "1a", 0.0476, 0.7952, 0.8321], ["O", "1a", 0.1188, 0.8077, 0.4735], ["O", "1a", 0.249, 0.5402, 0.9515], ["O", "1a", 0.3177, 0.5505, 0.3569], ["O", "1a", 0.3803, 0.1525, 0.6789], ["O", "1a", 0.428, 0.1731, 0.9827], ["O", "1a", 0.5762, 0.9119, 0.305], ["O", "1a", 0.5774, 0.7685, 0.5866], ["O", "1a", 0.5896, 0.2726, 0.3314], ["O", "1a", 0.7709, 0.4318, 0.8004], ["O", "1a", 0.801, 0.0808, 0.8207], ["O", "1a", 0.8197, 0.6061, 0.0767], ["O", "1a", 0.9489, 0.1577, 0.4855], ["O", "1a", 0.9804, 0.1786, 0.1806]], "relaxed_in": "r²SCAN+U (U = 2.5 eV on Fe)", "starting_structure": "a calculated one from the Materials Project"}, "values": {"filled_shells": {"Fe 3d": {"electrons_per_atom": 5.6, "centre_eV": -5.59, "lower_mark_eV": -7.5, "upper_mark_eV": -1.8}, "In 5s": {"electrons_per_atom": 0.5, "centre_eV": -6.24, "lower_mark_eV": -8.2, "upper_mark_eV": -2.6}, "In 5p": {"electrons_per_atom": 0.7, "centre_eV": -4.66, "lower_mark_eV": -7.1, "upper_mark_eV": -1.9}, "P 3p": {"electrons_per_atom": 1.1, "centre_eV": -5.17, "lower_mark_eV": -8.7, "upper_mark_eV": -2.3}, "O 2p": {"electrons_per_atom": 5.1, "centre_eV": -2.77, "lower_mark_eV": -6.6, "upper_mark_eV": -0.5}}, "shares_within_0.3_eV_of_the_valence_band_top_percent": {"O 2p": 96, "Fe 3d": 2, "the rest": 2}, "shares_within_0.3_eV_of_the_conduction_band_bottom_percent": {"Fe 3d": 91, "O 2p": 7, "P 3p": 1, "the rest": 1}, "shares_of_the_highest_filled_state_percent": {"O 2p": 94, "Fe 3d": 3, "the rest": 2}, "shares_of_the_lowest_empty_state_percent": {"Fe 3d": 91, "O 2p": 6, "P 3p": 1, "the rest": 2}}, "ground_state": {"method": "r²SCAN+U", "program": "our DFT code", "energy_above_hull_meV_per_atom": 0, "magnetic_order": "antiferromagnetic"}, "run_times": {"this_property": ["Our DFT code, r²SCAN+U single point with density of states (44 atoms, 36 k-points, 441-point k-mesh for the density of states, spin-polarised): 20 min on 16 vCPUs (Intel Xeon)."]}}